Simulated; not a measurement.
{"formula": "Cu(IO3)2", "space_group": "P2_1", "property": "lattice thermal conductivity", "of": {"temperature_K": 600}, "method": {"name": "the phonons' Boltzmann equation with three-phonon, four-phonon and isotope scattering but none by spins, and wave-like tunnelling between branches, on forces from r²SCAN", "program": "The DFT code, phono3py 4.13 and FourPhonon 1.3, with our own scripts for the force constants", "known_error": "In our tests near 300 K, some in PBEsol, crystals that were too anharmonic for this method or had imaginary modes came out at 0.3 to 4 times the measured value."}, "notes": ["The crystal is taken as perfectly ordered, and any mixing of its elements on one kind of site, as in a solid solution, would usually lower the conductivity, and greatly if their masses differ widely.", "The forces are those of the antiferromagnetic state that was calculated, at 0 K. Heat that the spins carry is left out, and so is their scattering of phonons. That scattering would lower the lattice's part, above all where the spins are disordered. In our test at 300 K, MnF₂, MnO and MnTe, and NiO and Fe₂O₃ with a U, came out at 0.7 to 1.4 times their measured conductivities, but Cr₂O₃ at 3.4 times.", "An element's sites are numbered in the order in which the structure lists them.", "Wavevectors q are in the reciprocal axes of the conventional cell.", "The values leave out spin–orbit coupling.", "The remaining notes are on the crystal's structure and ground state.", "r²SCAN can choose the wrong magnetic order, or give one to a crystal that really has none."], "caution": "Some of these results are doubtful; see the notes after them.", "values": {"conductivity_W_per_m_K": null}, "structure": {"cell": {"a": 5.598, "b": 5.124, "c": 9.278, "beta": 96.77}, "sites": [["Cu", "2a", 0.2193, 0, 0.2457], ["I", "2a", 0.2573, 0.0842, 0.9018], ["I", "2a", 0.2663, 0.5948, 0.5676], ["O", "2a", 0.0212, 0.7888, 0.6203], ["O", "2a", 0.0893, 0.3176, 0.7761], ["O", "2a", 0.1407, 0.1984, 0.067], ["O", "2a", 0.3477, 0.8019, 0.4189], ["O", "2a", 0.4574, 0.7519, 0.0869], ["O", "2a", 0.4991, 0.725, 0.7052]], "relaxed_in": "r²SCAN", "starting_structure": "a calculated one from the Materials Project"}, "ground_state": {"method": "r²SCAN", "program": "dft", "energy_above_hull_meV_per_atom": 0, "magnetic_order": "antiferromagnetic"}, "notes_on_the_results": {"notes": ["The conductivity isn't settled, since at 600 K the calculated widths of its phonons are on average 8.4% of their frequencies, and we trust this perturbation theory only up to 8%. Without four-phonon scattering, whose calculated rates are unsure once they are so high, the mean width would be 5.2%. The fitted force constants give no imaginary phonon.", "The solution itself came to 1.04 W/(m K), as a mean over directions. That and the figures below may be far off, and count as no values. In our tests, crystals that were too anharmonic mostly came out at 0.4 to 0.9 times their measured conductivities, but CuI at 4 times. The force constants were fitted to the forces in 70 randomly displaced supercells, with Born charges found by perturbation theory with PBEsol+U, on the crystal as relaxed in that, with a U of 7 eV on Cu.", "By direction, the solution came to 1.16 W/(m K) along a, 0.76 along b and 1.14 along c, and its principal values are 0.76, 0.95 and 1.40. The lowest lies along b.", "The heat capacity is 2.62 MJ/(m³ K). In displacements as large as classical thermal motion's, the cubic forces are 24% of the harmonic ones. The strongest bonds set that figure, which says little of a loosely held atom. Over all the modes, most of which carry little heat, the phonons' widths are on average 8.4% of their frequencies, and would be 5.2% without four-phonon scattering. Four-phonon collisions make 23% of the scattering of those that carry the heat.", "Half of the heat is carried by phonons below 38 cm⁻¹, and nine tenths below 136, in a spectrum that reaches 815 and whose widest gap runs from 483 to 664. Half is carried by free paths of over 7.1 nm, in modes that hold 0.55% of the heat capacity. Half is carried by phonons that are faster than 2.1 km/s, and half by those that live longer than 3.0 ps. These medians follow whichever modes still carry the heat, so more scattering can raise them.", "By frequency, in steps of 50 cm⁻¹ from zero, the shares of the heat are 68, 20, 4, 2, 2 and 1%, with 5% above 300. By branch, counted from the lowest at each wavevector, the first 6 carry 29, 25, 24, 4, 3 and 2%, and the other 48 together 15%.", "These are the 8 modes with the largest shares of the heat on this mesh of 405 wavevectors, each with its number of equivalent wavevectors, its frequency, speed and lifetime, and their joint share: branch 3 at q = (0, 0, 1/5), ×2, 30 cm⁻¹, 4.2 km/s, 8.1 ps, 3.8%; branch 3 at q = (1/9, 0, 0), ×2, 28 cm⁻¹, 4.3 km/s, 8.5 ps, 3.8%; branch 3 at q = (0, 1/9, 0), ×2, 21 cm⁻¹, 2.9 km/s, 12 ps, 2.7%; branch 3 at q = (1/9, 1/9, 0), ×4, 39 cm⁻¹, 4.0 km/s, 3.6 ps, 2.6%; branch 1 at q = (1/9, 1/9, 0), ×4, 17 cm⁻¹, 1.9 km/s, 15 ps, 2.5%; branch 1 at q = (0, 1/9, 1/5), ×4, 15 cm⁻¹, 2.0 km/s, 13 ps, 2.3%; branch 1 at q = (0, 0, 1/5), ×2, 17 cm⁻¹, 2.6 km/s, 10 ps, 1.8%; branch 2 at q = (0, 1/9, 0), ×2, 18 cm⁻¹, 2.5 km/s, 11 ps, 1.8%. The modes nearest Γ also stand for the longer waves that the mesh misses, so their shares, and those of the lowest frequencies, depend on the mesh. The four-phonon rates are sampled at random, so the lifetime and share of a mode that is scattered mostly that way can be far off.", "It would be 20% higher without four-phonon scattering, the same with one isotope of each element, and the same by relaxation times. Tunnelling between modes gives 47% of it, or 0.49 W/(m K), which is left out of the shares of the heat above. Our own correction for the longest sound waves, which phono3py's mesh samples poorly, gives 9% of the conductivity. In grains of 100 nm, whose walls scatter every phonon, it is 0.97 W/(m K), or 93% as much. That includes 0.49 W/(m K) of tunnelling, which was calculated again with the walls' scattering added to the modes' widths. Of the heat in those grains, tunnelling aside, half is carried below 40 cm⁻¹ and nine tenths below 158, and the lowest three branches carry 74%. With tunnelling, the conductivity within such a grain is 1.09 W/(m K) along a, 0.71 along b and 1.07 along c. Tunnelling isn't calculated again for the mean values without four-phonon scattering and with one isotope of each element, but is held at 0.49 W/(m K).", "By the fitted force constants, the lowest optical mode at Γ is 69 cm⁻¹, with 60% of its kinetic energy on I (35% on I2 and 25% on I1) and 31% on O (14% on O4); and the lowest mode of the waves that double the cell, at q = (0, 0, 1/2), is 37 cm⁻¹, with 68% of its kinetic energy on I (40% on I2 and 28% on I1) and 23% on O. Under 40 cm⁻¹ the fit can be off by tens of cm⁻¹, and can hide a weak instability. A mode can be low because its atoms are heavy, so these shares needn't show which atom is held most loosely.", "At 600 K its phonons are strongly damped. Heat then also shifts their frequencies, which is left out, and can change the value by a third or more.", "A separate calculation of its harmonic spectrum, by frozen waves, found no imaginary mode at its own wavevectors.", "The remaining notes are on the crystal's structure and ground state.", "Without a U, the gap in r²SCAN of a compound with moments on an open d shell can be several times too narrow."]}, "run_times": {"this_property": ["Drawing of randomly displaced supercells: 3 s on 4 vCPUs (AMD EPYC).", "r²SCAN single point, 74 runs (spin-polarised): from 37 s (108 atoms, 4 k-points) to 3.6 min (180 atoms, 2×2×2 k-mesh) on 16 vCPUs, summing to 1.9 h.", "PBEsol+U single point, 2 runs (36 atoms, 18 k-points, spin-polarised): 34 to 55 s each on 4 vCPUs (AMD EPYC).", "PBEsol+U single point (36 atoms, 84 k-points, spin-polarised): 32 s on 16 vCPUs (AMD EPYC).", "PBEsol+U search for the lowest filling of the orbitals (36 atoms, 9 k-points, spin-polarised, light settings): 68 s on 4 vCPUs (AMD EPYC).", "PBEsol+U relaxation (36 atoms, 18 k-points, spin-polarised, 9 steps): 39 s on 16 vCPUs (AMD EPYC).", "PBEsol+U single point with band energies, 3 runs (36 atoms, 84 k-points, spin-polarised): from 41 s (bands at 11 k-points) to 65 s (bands at 53 k-points) on 16 vCPUs (AMD EPYC), summing to 2.6 min.", "PBEsol+U DFPT permittivity and Born charges with their ground state (36 atoms, 32 k-points, further k-points of its own for the field's response, spin-polarised): 1.8 min on 16 vCPUs (AMD EPYC).", "phono3py and FourPhonon, phonon Boltzmann transport with three-phonon scattering and randomly sampled four-phonon processes, after a fit of force constants to given forces (18 atoms, 405 three-phonon q-points): 12 min on 16 vCPUs (AMD EPYC).", "Together these used 35 vCPU-hours."]}}